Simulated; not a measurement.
{"formula": "Mg4Au2Ga", "space_group": "R-3m", "property": "orbital make-up of the electronic states", "method": {"name": "r²SCAN, with Löwdin's projections of the states", "program": "our DFT code", "known_error": "In our tests on 61 crystals, our DFT code and VASP agreed within 0.05 eV on a centre and 1 point on a share nine times in ten, but another choice of orbitals often changes a share by 10 to 60% of itself, and typically moves a centre by 0.1 eV, or by 0.3 for an early metal's d and 0.7 for a metal's p."}, "notes": ["Our DFT code projects the states on free atoms' orbitals, made orthogonal by Löwdin's method, and our own script averages over energy, so counts and shares are approximate.", "A shell's centre is the mean energy of the middle 80% of its filled states, over all its element's atoms, and its marks are the means around their 10% and 90% points. Its count includes its share of the bonds, so a formally empty shell has one too.", "Energies are from the Fermi level, and states are counted down to −12 eV, or −17 for Ga 4s and Ga 4p. A shell may have gaps between its marks, so its centre is a mean and needn't be a level. Weight in a distant band can pull a mark far out, and the centre too.", "Densities of states are of both spins, and are converged to about 5%, except beside narrow peaks and in dips. Those at the Fermi level are averaged over about 0.1 eV, so beside a steep edge they take in its tail.", "These states are calculated without spin–orbit coupling, which would split Au 5d."], "caution": "Some of these results are doubtful; see the notes after them.", "structure": {"cell": {"a": 4.579, "c": 22.456}, "sites": [["Mg", "6c", 0, 0, 0.1287], ["Mg", "6c", 0, 0, 0.38], ["Au", "6c", 0, 0, 0.25], ["Ga", "3a", 0, 0, 0]], "relaxed_in": "r²SCAN", "starting_structure": "a calculated one from the Alexandria database"}, "values": {"filled_shells": {"Au 5d": {"electrons_per_atom": 9.8, "centre_eV": -5.25, "lower_mark_eV": -5.8, "upper_mark_eV": -4.6}, "Ga 4s": {"electrons_per_atom": 1.7, "centre_eV": -6.43, "lower_mark_eV": -8.9, "upper_mark_eV": -2.0}, "Ga 4p": {"electrons_per_atom": 3.4, "centre_eV": -3.01, "lower_mark_eV": -6.5, "upper_mark_eV": -0.7}}, "states_at_the_fermi_level_per_eV_per_atom": 0.33, "mean_states_per_eV_per_atom_in_ranges_from_the_fermi_level": {"−1.5 to 0 eV": 0.31, "−0.3 to 0 eV": 0.31, "0 to 0.3 eV": 0.34, "0 to 1.5 eV": 0.33}, "shares_at_the_fermi_level_percent": {"Ga 4p": 21, "Ga 4s": 5, "Au 5d": 4, "the rest": 70}, "states_at_the_fermi_level_per_eV_per_atom_of_its_element": {"Au 5d": 0.044, "Ga 4s": 0.12, "Ga 4p": 0.49}}, "ground_state": {"method": "r²SCAN", "program": "our DFT code", "energy_above_hull_meV_per_atom": 34, "magnetic_order": "none"}, "notes_on_the_results": {"notes": ["Within 1.5 eV of the Fermi level the density of states, per eV and atom and averaged over about 0.1 eV, is highest (0.39) at −1.45 eV. Within 1.5 eV of the Fermi level it is lowest (0.27) at −0.65 eV.", "The rest of the states lies in shells that aren't named, such as most elements' outer s, or in no orbital, as between the atoms. At the Fermi level it is so large that the named shells are a poor description. Most metals' empty p shells aren't projected on, so their neighbours' counts and shares take in part of that weight."]}, "run_times": {"this_property": ["Our DFT code, r²SCAN single point with density of states (7 atoms, 9×9×9 k-mesh, 17×17×17 k-mesh for the density of states): 17 s on 16 vCPUs (AMD EPYC)."]}}